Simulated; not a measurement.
{"formula": "ZrCuSiP", "space_group": "P4/nmm", "property": "phonon spectrum", "method": {"name": "harmonic phonons by finite displacements in r²SCAN", "program": "The DFT code for the forces and phonopy 4.13 for the interpolation, with our own scripts for the force constants and sums", "known_error": "In our tests on crystals that r²SCAN makes metals without moments, the entropy at 298 K was typically 2% from the measured one and at worst 13% too low (13 crystals), the highest optical frequency at Γ, without any longitudinal shift, typically 4% and at worst 14% (14), and the zone's boundary wasn't tested."}, "notes": ["The force constants are from frozen waves at 6 distinct wavevectors, on a superlattice that is at least 7 Å across.", "The electrons are smeared by 0.15 eV, which weakens any anomaly that comes from the Fermi surface.", "On a superlattice under 10 Å across the displacements may be off by 5% or more, since it has few of the long waves on which they rest.", "The sums over the modes are given whether or not the crystal survives to each temperature, and leave out anharmonicity, thermal expansion and the electrons' part.", "The k-points can move a metal's low modes far: in our tests a denser mesh raised one by half in one metal, and made a large imaginary one real in another.", "An instability that the Fermi surface causes between the calculated wavevectors could be missed, as could a weak one to a uniform strain.", "The Debye temperature is that of a Debye spectrum with the same mean frequency, and can lie far from the usual one, which rests on the sound waves.", "The dispersion's lines are in the reciprocal axes of the conventional cell, and run from Γ up to the wave that doubles the primitive cell. A point with * is interpolated, which is least sure for the lowest branches, and can make a real mode imaginary. On a superlattice under 10 Å across, a low mode with * can be off by half or more, as one was in our test of HfVGe."], "values": {"has_imaginary_modes": false, "highest_frequency_cm-1": 370, "optical_frequencies_at_gamma_cm-1": [105, 105, 124, 124, 128, 167, 200, 200, 206, 206, 206, 278, 305, 307, 307, 311, 319, 319, 327, 327, 331], "frequencies_at_zone_boundary_cm-1": {"Z": [66, 66, 66, 66, 101, 105, 128, 134, 134, 193, 193, 212, 212, 215, 281, 304, 308, 308, 308, 320, 320, 325, 325, 334], "M": [99, 99, 132, 132, 176, 176, 190, 190, 190, 190, 196, 196, 209, 209, 291, 291, 292, 292, 334, 334, 355, 355, 369, 369], "A": [100, 100, 132, 132, 176, 176, 188, 188, 189, 189, 197, 197, 209, 209, 293, 293, 293, 293, 333, 333, 354, 354, 368, 368], "R": [120, 120, 153, 153, 153, 153, 172, 172, 175, 175, 216, 216, 272, 272, 294, 294, 302, 302, 318, 318, 337, 337, 356, 356], "X": [120, 120, 153, 153, 153, 153, 175, 175, 176, 176, 211, 211, 272, 272, 291, 291, 306, 306, 316, 316, 338, 338, 359, 359]}, "dispersion_cm-1": {"(ζ, 0, 0)": {"ζ = 0": [0, 0, 0, 105, 105, 124, 124, 128, 167, 200, 200, 206, 206, 206, 278, 305, 307, 307, 311, 319, 319, 327, 327, 331], "ζ = 1/8*": [45, 51, 73, 115, 117, 128, 130, 131, 175, 198, 202, 203, 212, 224, 276, 301, 305, 305, 320, 320, 323, 324, 329, 334], "ζ = 1/4*": [84, 94, 111, 128, 138, 140, 148, 156, 191, 192, 194, 195, 242, 262, 273, 294, 299, 305, 315, 322, 325, 338, 341, 343], "ζ = 3/8*": [109, 123, 126, 135, 154, 163, 166, 175, 175, 188, 195, 209, 271, 274, 280, 296, 300, 303, 317, 318, 323, 348, 353, 354], "ζ = 1/2": [120, 120, 153, 153, 153, 153, 175, 175, 176, 176, 211, 211, 272, 272, 291, 291, 306, 306, 316, 316, 338, 338, 359, 359]}, "(ζ, ζ, 0)": {"ζ = 0": [0, 0, 0, 105, 105, 124, 124, 128, 167, 200, 200, 206, 206, 206, 278, 305, 307, 307, 311, 319, 319, 327, 327, 331], "ζ = 1/8*": [61, 63, 100, 115, 128, 133, 133, 141, 180, 195, 199, 203, 212, 245, 275, 300, 300, 313, 315, 320, 324, 326, 331, 340], "ζ = 1/4*": [89, 105, 127, 147, 150, 154, 159, 172, 182, 189, 202, 202, 227, 275, 289, 289, 301, 311, 320, 325, 326, 330, 344, 362], "ζ = 3/8*": [97, 120, 128, 131, 168, 176, 179, 181, 185, 196, 198, 199, 220, 240, 285, 288, 296, 303, 331, 333, 344, 352, 357, 370], "ζ = 1/2": [99, 99, 132, 132, 176, 176, 190, 190, 190, 190, 196, 196, 209, 209, 291, 291, 292, 292, 334, 334, 355, 355, 369, 369]}, "(0, 0, ζ)": {"ζ = 0": [0, 0, 0, 105, 105, 124, 124, 128, 167, 200, 200, 206, 206, 206, 278, 305, 307, 307, 311, 319, 319, 327, 327, 331], "ζ = 1/8*": [18, 18, 26, 101, 101, 126, 126, 128, 161, 198, 198, 208, 208, 208, 278, 305, 307, 307, 310, 319, 319, 326, 326, 331], "ζ = 1/4*": [35, 35, 53, 92, 92, 128, 130, 130, 146, 196, 196, 210, 210, 212, 279, 304, 308, 308, 310, 320, 320, 326, 326, 332], "ζ = 3/8*": [51, 51, 78, 80, 80, 127, 128, 133, 133, 194, 194, 211, 211, 214, 280, 304, 308, 308, 309, 320, 320, 325, 325, 334], "ζ = 1/2": [66, 66, 66, 66, 101, 105, 128, 134, 134, 193, 193, 212, 212, 215, 281, 304, 308, 308, 308, 320, 320, 325, 325, 334]}}, "density_of_states": {"bin_width_cm-1": 20, "percent_of_modes": [0, 0, 0, 1, 3, 5, 9, 6, 10, 11, 6, 2, 1, 6, 7, 12, 10, 9, 2]}, "mean_frequency_cm-1": 232, "mean_frequency_by_element_cm-1": {"Zr": 187, "Cu": 153, "Si": 293, "P": 294}, "debye_temperature_of_the_mean_frequency_K": 445, "widest_gap_cm-1": 0, "zero_point_energy_meV_per_atom": 43.1, "vibrational_free_energy_meV_per_atom": {"50 K": 43, "100 K": 41, "200 K": 29, "298 K": 7, "600 K": -101, "1000 K": -303}, "vibrational_entropy_J_per_K_mol_atoms": {"50 K": 1.2, "100 K": 6.2, "200 K": 17.1, "298 K": 25.5, "600 K": 41.9, "1000 K": 54.4}, "isochoric_heat_capacity_J_per_K_mol_atoms": {"50 K": 3.5, "100 K": 11.4, "200 K": 19.6, "298 K": 22.3, "600 K": 24.2, "1000 K": 24.7}, "isochoric_specific_heat_at_298_K_J_per_g_K": 0.417, "mean_on_site_force_constant_N_per_m": {"Zr": 203, "Cu": 98, "Si": 147, "P": 165}, "rms_displacement_along_one_axis_at_298_K_Å": {"Zr": 0.057, "Cu": 0.083, "Si": 0.067, "P": 0.067}, "rms_displacement_along_one_axis_at_0_K_Å": {"Zr": 0.033, "Cu": 0.044, "Si": 0.047, "P": 0.045}, "rms_displacement_by_axis_at_298_K_Å": {"Zr": {"c": 0.058, "perpendicular to c": 0.057}, "Cu": {"c": 0.087, "perpendicular to c": 0.081}, "Si": {"c": 0.067, "perpendicular to c": 0.067}, "P": {"c": 0.074, "perpendicular to c": 0.063}}}, "structure": {"origin_choice": 2, "cell": {"a": 3.578, "c": 9.511}, "sites": [["Zr", "2c", 0.25, 0.25, 0.2713], ["Cu", "2a", 0.75, 0.25, 0], ["Si", "2b", 0.75, 0.25, 0.5], ["P", "2c", 0.25, 0.25, 0.831]], "relaxed_in": "r²SCAN", "starting_structure": "a calculated one from the Materials Project"}, "ground_state": {"method": "r²SCAN", "program": "dft", "energy_above_hull_meV_per_atom": 18, "magnetic_order": "none"}, "notes_on_the_results": {"notes": ["The zone's boundary is listed only where a wave doubles the cell. The softest mode there has 66% of its kinetic energy on Zr and 24% on Si, and moves the atoms mostly perpendicular to c.", "The spectrum has no gap wider than 6 cm⁻¹."]}, "run_times": {"this_property": ["r²SCAN single point (8 atoms, 800 k-points): 21 s on 4 vCPUs (Intel Xeon).", "r²SCAN single point, 23 runs: from 16 s (8 atoms, 800 k-points) to 77 s (16 atoms, 400 k-points) on 16 vCPUs, summing to 16 min.", "phonopy, phonon spectrum and thermal properties from given force constants (8 atoms): 2 s on 4 vCPUs (AMD EPYC).", "phonopy, phonon density of states from given force constants (8 atoms): 2 s on 4 vCPUs (AMD EPYC).", "phonopy, phonon dispersion from given force constants (8 atoms): 3 s on 4 vCPUs (AMD EPYC).", "Together these used 4.4 vCPU-hours."]}}